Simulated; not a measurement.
{"formula": "Pt2Se3S", "space_group": "P-3m1", "property": "Bader charges", "method": {"name": "r²SCAN+rVV10, with Bader's analysis of the density", "program": "our DFT code", "known_error": "In our tests on over 100 crystals, our DFT code's and VASP's mean charges of an element differed by 0.01 e in the median, and by about 0.3 e at most, in perchlorates, where our DFT code's match a calculation with all the electrons."}, "notes": ["Sites are numbered by element in the order of the structure's list, and are given only where an element's atoms differ by 0.05 e or more.", "A Bader charge is not an oxidation state: in a salt it's usually smaller, and in an alloy it also counts how the atoms share the space.", "Our own script averages the atoms' charges, and gives any maximum of the density on a bond between two like atoms of a non-metal or metalloid to those atoms.", "The values leave out spin–orbit coupling."], "caution": "The crystal's structure or ground state is in some doubt; see the notes after the results.", "structure": {"cell": {"a": 7.353, "c": 5.3}, "sites": [["Pt", "1a", 0, 0, 0], ["Pt", "3e", 0.5, 0, 0], ["Se", "6i", 0.166, 0.834, 0.2529], ["S", "2d", "1/3", "2/3", 0.7886]], "relaxed_in": "r²SCAN+rVV10", "starting_structure": "a calculated one from the Alexandria database"}, "values": {"mean_charges_e": {"Pt": 0.26, "Se": -0.07, "S": -0.31}, "charges_of_unlike_sites_e": {"Pt1": 0.18, "Pt2": 0.28}, "mean_basin_volumes_Å3": {"Pt": 17.4, "Se": 22.8, "S": 20.7}}, "ground_state": {"method": "r²SCAN+rVV10", "program": "our DFT code", "energy_above_hull_meV_per_atom": 4, "magnetic_order": "none"}, "notes_on_the_results": {"notes": ["The remaining notes are on the crystal's structure and ground state.", "In r²SCAN+rVV10, a gap as narrow as this crystal's is often half the real one, or less."]}, "run_times": {"this_property": ["Our DFT code, r²SCAN+rVV10 single point with Bader charges (12 atoms, 175 k-points): 32 s on 4 vCPUs (AMD EPYC)."]}}